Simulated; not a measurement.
{"formula": "PbCeAg2Br8", "space_group": "P-1", "property": "band gap", "method": {"name": "HSE06, without phonons or spin–orbit coupling, but for the values that name the coupling", "program": "dft", "known_error": "In our three tests on gaps that end in an empty f level, HSE06 without spin–orbit coupling lay 0 to 1.1 eV above the measured optical gap."}, "notes": ["The change that spin–orbit coupling makes to the gap is from HSE06 made self-consistent with it.", "In our tests on five halides of Tl or Pb, HSE06's gap with the coupling was 0.4 to 1.0 eV narrower than the measured one.", "Coordinates of k are in the reciprocal axes of the conventional cell.", "The remaining notes are on the crystal's structure and ground state.", "r²SCAN leaves the 4f electron of trivalent Ce at the Fermi level, which can make an insulator a metal. A partly filled 4f shell has several states in r²SCAN, and a calculation can end in one that is up to 0.1 eV per atom above the lowest."], "caution": "The crystal's structure or ground state is in some doubt; see the notes after the results.", "values": {"band_gap_eV": 1.39, "gap_type": "direct", "valence_top_at": "zone-boundary point k = (0.5, 0, −0.5)", "conduction_bottom_at": "zone-boundary point k = (0.5, 0, −0.5)", "least_direct_gap_eV": 1.39, "band_gap_with_spin_orbit_eV": 1.22, "least_direct_gap_with_spin_orbit_eV": 1.22}, "structure": {"cell": {"a": 6.784, "b": 6.829, "c": 8.808, "alpha": 108.51, "beta": 90.1, "gamma": 101.15}, "sites": [["Ag", "2i", 0.5022, 0.7064, 0.1911], ["Pb", "1a", 0, 0, 0], ["Ce", "1b", 0, 0, 0.5], ["Br", "2i", 0.0849, 0.7243, 0.1995], ["Br", "2i", 0.1294, 0.7658, 0.6741], ["Br", "2i", 0.3813, 0.2411, 0.5158], ["Br", "2i", 0.4154, 0.2592, 0.0883]], "relaxed_in": "r²SCAN+rVV10", "starting_structure": "a calculated one from the Alexandria database"}, "ground_state": {"method": "r²SCAN+rVV10", "program": "dft", "energy_above_hull_meV_per_atom": 43, "band_gap_eV": 0.42, "band_gap_with_spin_orbit_eV": 0.34, "magnetic_order": "none"}, "notes_on_the_results": {"notes": ["The conduction bands are as low at the zone-boundary point k = (0.5, 0, 0), to within 0.01 eV.", "The coupling changes the ground state's gap by at most a third, and on average narrows its direct gaps by under a third of the least one, so the bands are taken not to be inverted by it.", "The remaining notes are on the crystal's structure and ground state.", "Its Ce comes out tetravalent, with no moment, which is doubtful in a compound without N, O, F or Cl: in our tests Ce was trivalent in all 30 such compounds that had a gap and a measured structure, though most of their formulas ask for that. So the real crystal, if it exists, may have moments on Ce, and then a narrower gap or none, whatever the method's usual error."]}, "run_times": {"this_property": ["HSE06 single point with band energies (12 atoms, 48 k-points, bands at 4 k-points): 2.3 min on 32 vCPUs (Intel Xeon).", "HSE06 single point with band energies, 2 runs (12 atoms): 1.8 min (12 k-points, bands at 6 k-points) and 3.1 min (24 k-points, bands at 4 k-points) on 16 vCPUs.", "HSE06+SOC single point with band energies (12 atoms, 24 k-points, bands at 2 k-points): 13 min on 32 vCPUs (AMD EPYC).", "Together these used 9.3 vCPU-hours."]}}